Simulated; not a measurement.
{"material": "amorphous Si₂N₂O", "defect": "S in place of N", "method": "These results are calculated by density functional theory, in the hybrid HSE06 unless a key names another functional. The film is modelled by 6 periodic cells, with no surface, which were chosen from 32 for a low energy, a wide gap and few dangling bonds. First the learned potential PET-MAD-S 1.6 quenched 1 from the melt at about 60 K/ps, with springs to keep hot anions from pairing; learned NEP potentials quenched 5 from the melt at about 4 K/ps and a chosen density, with springs against gas molecules, and the learned PET-MAD-S 1.6 annealed those. r²SCAN then aged each by keeping whichever of over 100 local disturbances lowered it, and r²SCAN+rVV10 relaxed it to zero stress. Plain r²SCAN then relaxed its atoms once more. Each site is a random N atom of a cell. The film only relaxes about the defect, and isn't melted or annealed with it, so an impurity that was there during growth may be bonded otherwise. Our plane-wave PAW DFT code relaxed each charge at fixed volume and spin, first in r²SCAN (500 eV) from distorted starts and from the neighbouring charges' structures, and then in HSE06 (450 eV) from the best of those, at the k-point (¼, ¼, ¼), with Γ too for the band edges. Spin–orbit coupling and zero-point motion are left out. Charged cells have Kumagai and Oba's correction, and vertical levels that of Gake et al., both in our own code, with the film's dielectric constants from perturbation theory in r²SCAN, at Γ in one to three of its cells.", "known_error": "In our tests, mostly on vacancies, H and main-group guests in oxides and nitrides, a site's thermodynamic level in HSE06 moved by 0.05 eV in VASP at the same structures (root mean square), by 0.2 in a cell four times as large, and by 0.2 with 60% more starts, which moved a mean of six sites by 0.1. Most hardly moved, and a few by 1 eV or more. Those starts moved HSE06's vertical levels by 0.4 eV, and formation energies in both HSE06 and r²SCAN by 0.2, apart from two sites in Si₃N₄. Where we compared them, HSE06's gaps of such cells lay from about 1.5 eV under measured ones (SiO₂ and AlN) to about 1 over (Nb₂O₅), so whether a level near an edge is in a real film's gap isn't settled.", "check_against_measurements": "We found no measured level of an identified defect in an amorphous nitride. In HSE06, eleven vertical levels in amorphous oxides were 0.9 eV from measured absorption, photoemission and detrapping energies (root mean square), which misses our bar of 0.6, though an absorption also has the attraction that these leave out. The error in a change was 1.2 eV, against 2.1 for predicting none. HSE06's thermodynamic levels in two silicate glasses failed against redox potentials in melts: under 80% of pairs were in order, and changes were worse than predicting none. A melt compensates each charge and these cells don't, and the errors follow the defect's charge, by about 1 eV for each unit.", "warnings": ["Some of these results are doubtful; see the notes after them."], "definitions": "A level is the Fermi level at which two relaxed charges are equal in energy, whatever barrier lies between them. A vertical level keeps the atoms of its first charge, and has no attraction between electron and hole. Each method's edges are its own highest filled and lowest empty levels of the same cell with nothing added. They can be tail states, and they and the film's own traps can lie on the miscoordinated atoms that a fast quench leaves. U is the level at which a charge gains an electron less that at which it loses one. It is given only at sites where every carrier is on or beside the defect, so its mean needn't be the difference of the mean levels. A carrier counts as spread if under about half of it lies in a sphere of 15 atoms' volume. So small a cell can't hold a shallow, hydrogen-like state. A state with no unpaired electron is spin-restricted. Each method has its own state of each charge, which is the lowest that it found, except that one with a spread carrier has to be 0.7 eV lower to count, and one with a carrier trapped elsewhere 0.5 eV. Charges that weren't tried can be lower, as the film itself can trap further carriers. A bond is any contact within 0.45 Å of the covalent radii's sum that no third atom bridges at over 80°. Formation energies have the Fermi level at the method's own valence edge, and exchange atoms with orthorhombic S₈ and N₂ molecules. They leave out what the glass itself gained, where undoing the defect shows a gain.", "charges_tried": ["+2", "+1", "0", "−1"], "sites": 6, "levels": [{"charges": "+2/+1", "above_valence_edge_in_hse06_ev": {"mean": -0.05, "standard_deviation": 0.28, "sites": 6}, "below_conduction_edge_in_hse06_ev": {"mean": 4.74, "standard_deviation": 0.48, "sites": 6}, "above_valence_edge_by_site_in_hse06_ev": [-0.27, -0.38, 0.05, -0.04, -0.12, 0.43], "above_valence_edge_where_all_carriers_are_on_or_beside_the_defect_in_hse06_ev": {"mean": -0.04, "sites": 1}, "above_valence_edge_in_r2scan_ev": {"mean": -0.58, "standard_deviation": 0.22, "sites": 6}, "notes_on_hse06": ["At 5 of the 6 sites a carrier lies mainly on the film's atoms beyond the defect's first neighbours at charge +2, in a trap that the film has anyway or that the defect made.", "At 4 of the 6 sites it lies below the valence edge, so charge +2 is at best metastable."]}, {"charges": "+1/0", "above_valence_edge_in_hse06_ev": {"mean": 3.07, "standard_deviation": 0.27, "sites": 6}, "below_conduction_edge_in_hse06_ev": {"mean": 1.61, "standard_deviation": 0.46, "sites": 6}, "above_valence_edge_by_site_in_hse06_ev": [3.1, 2.78, 3.43, 2.82, 3.33, 2.97], "above_valence_edge_where_all_carriers_are_on_or_beside_the_defect_in_hse06_ev": {"mean": 3.09, "standard_deviation": 0.34, "sites": 4}, "above_valence_edge_in_r2scan_ev": {"mean": 2.33, "standard_deviation": 0.31, "sites": 6}, "notes_on_hse06": ["At 2 of the 6 sites a carrier lies mainly on the film's atoms beyond the defect's first neighbours at charge 0, in a trap that the film has anyway or that the defect made.", "At 1 of the 6 sites the spin changes on the atoms beside the S, and hardly on the S itself."]}, {"charges": "0/−1", "above_valence_edge_in_hse06_ev": {"mean": 2.37, "standard_deviation": 0.78, "sites": 6}, "below_conduction_edge_in_hse06_ev": {"mean": 2.32, "standard_deviation": 0.68, "sites": 6}, "above_valence_edge_by_site_in_hse06_ev": [2.94, 2.41, 1.39, 2.15, 1.76, 3.54], "above_valence_edge_where_all_carriers_are_on_or_beside_the_defect_in_hse06_ev": {"mean": 1.93, "standard_deviation": 0.45, "sites": 4}, "above_valence_edge_in_r2scan_ev": {"mean": 1.78, "standard_deviation": 0.8, "sites": 6}, "notes_on_hse06": ["At 1 of the 6 sites a carrier lies mainly on the film's atoms beyond the defect's first neighbours at charge 0, in a trap that the film has anyway or that the defect made.", "At 1 of the 6 sites the spin changes on the atoms beside the S, and hardly on the S itself.", "At 1 of the 6 sites a carrier lies mainly on the film's atoms beyond the defect's first neighbours at charge 0 and −1, in a trap that the film has anyway or that the defect made."]}, {"charges": "+1/−1", "above_valence_edge_in_hse06_ev": {"mean": 2.72, "standard_deviation": 0.34, "sites": 6}, "below_conduction_edge_in_hse06_ev": {"mean": 1.97, "standard_deviation": 0.33, "sites": 6}, "above_valence_edge_by_site_in_hse06_ev": [3.02, 2.6, 2.41, 2.49, 2.55, 3.26], "above_valence_edge_where_all_carriers_are_on_or_beside_the_defect_in_hse06_ev": {"mean": 2.61, "standard_deviation": 0.24, "sites": 5}, "above_valence_edge_in_r2scan_ev": {"mean": 2.05, "standard_deviation": 0.33, "sites": 6}, "notes_on_hse06": ["At 1 of the 6 sites a carrier lies mainly on the film's atoms beyond the defect's first neighbours at charge −1, in a trap that the film has anyway or that the defect made."]}], "vertical_levels": [{"from_charge": "+2", "to_charge": "+1", "above_valence_edge_in_hse06_ev": {"mean": 1.15, "sites": 1}, "below_conduction_edge_in_hse06_ev": {"mean": 3.63, "sites": 1}, "above_valence_edge_by_site_in_hse06_ev": [null, null, null, 1.15, null, null], "notes_on_hse06": ["At 5 of the 6 sites there is no value, as a carrier lay away from the defect, the orbital nearest the gap wasn't the defect's, the changed state wasn't found on it, or a calculation failed. The mean leaves such sites out."]}, {"from_charge": "+1", "to_charge": "0", "above_valence_edge_in_hse06_ev": {"mean": 4.72, "standard_deviation": 0.3, "sites": 2}, "below_conduction_edge_in_hse06_ev": {"mean": 0.24, "standard_deviation": 0.05, "sites": 2}, "above_valence_edge_by_site_in_hse06_ev": [4.94, null, null, 4.5, null, null], "notes_on_hse06": ["At 4 of the 6 sites there is no value, as a carrier lay away from the defect, the orbital nearest the gap wasn't the defect's, the changed state wasn't found on it, or a calculation failed. The mean leaves such sites out."]}, {"from_charge": "0", "to_charge": "+1", "above_valence_edge_in_hse06_ev": {"mean": 0.82, "standard_deviation": 0.26, "sites": 4}, "below_conduction_edge_in_hse06_ev": {"mean": 3.77, "standard_deviation": 0.46, "sites": 4}, "above_valence_edge_by_site_in_hse06_ev": [null, 0.62, 1.13, 0.93, 0.6, null], "notes_on_hse06": ["At 2 of the 6 sites there is no value, as a carrier lay away from the defect, the orbital nearest the gap wasn't the defect's, the changed state wasn't found on it, or a calculation failed. The mean leaves such sites out."]}, {"from_charge": "0", "to_charge": "−1", "above_valence_edge_in_hse06_ev": {"mean": 3.99, "standard_deviation": 0.3, "sites": 4}, "below_conduction_edge_in_hse06_ev": {"mean": 0.6, "standard_deviation": 0.48, "sites": 4}, "above_valence_edge_by_site_in_hse06_ev": [null, 3.79, 4.32, 4.16, 3.69, null], "notes_on_hse06": ["At 2 of the 6 sites there is no value, as a carrier lay away from the defect, the orbital nearest the gap wasn't the defect's, the changed state wasn't found on it, or a calculation failed. The mean leaves such sites out.", "At 1 of the 6 sites it lies within the conduction band."]}, {"from_charge": "−1", "to_charge": "0", "above_valence_edge_in_hse06_ev": {"mean": 0.66, "standard_deviation": 0.5, "sites": 3}, "below_conduction_edge_in_hse06_ev": {"mean": 3.89, "standard_deviation": 0.46, "sites": 3}, "above_valence_edge_by_site_in_hse06_ev": [null, 1.23, 0.28, 0.46, null, null], "notes_on_hse06": ["At 3 of the 6 sites there is no value, as a carrier lay away from the defect, the orbital nearest the gap wasn't the defect's, the changed state wasn't found on it, or a calculation failed. The mean leaves such sites out."]}], "u_by_charge_in_hse06_ev": {"+1": {"mean": 2.86, "sites": 1}, "0": {"mean": -1.16, "standard_deviation": 0.78, "sites": 4}}, "states_in_hse06": [{"charge": "+2", "sites_by_where_its_carriers_lie": {"some trapped elsewhere in the film": 5, "on or beside the defect": 1}, "sites_where_it_is_the_lowest_of_the_charges_tried_somewhere_in_the_gap": 2, "sites_by_unpaired_electrons": {"1": 6}, "sites_by_element_with_most_spin": {"N": 6}, "the_guests_spin_and_bonds_are_of": "the 1 of these sites with no carrier elsewhere", "spin_on_the_added_S_where_the_state_has_unpaired_electrons": {"mean": 0.22, "sites": 1}, "bonds_of_the_added_S": {"Si": {"mean_number": 3.0, "mean_length_angstrom": 2.21}}, "formation_energy_in_r2scan_ev": {"mean": 1.99, "standard_deviation": 1.15, "sites": 6}}, {"charge": "+1", "sites_where_it_is_the_lowest_of_the_charges_tried_somewhere_in_the_gap": 6, "sites_by_unpaired_electrons": {"0": 6}, "bonds_of_the_added_S": {"Si": {"mean_number": 3.0, "mean_length_angstrom": 2.16}}, "formation_energy_in_r2scan_ev": {"mean": 1.41, "standard_deviation": 1.15, "sites": 6}}, {"charge": "0", "sites_by_where_its_carriers_lie": {"on or beside the defect": 4, "some trapped elsewhere in the film": 2}, "sites_where_it_is_the_lowest_of_the_charges_tried_somewhere_in_the_gap": 1, "sites_by_unpaired_electrons": {"1": 6}, "sites_by_element_with_most_spin": {"Si": 6}, "the_guests_spin_and_bonds_are_of": "the 4 of these sites with no carrier elsewhere", "spin_on_the_added_S_where_the_state_has_unpaired_electrons": {"mean": 0.15, "standard_deviation": 0.02, "sites": 4}, "bonds_of_the_added_S": {"Si": {"mean_number": 3.0, "mean_length_angstrom": 2.21}}, "formation_energy_in_r2scan_ev": {"mean": 3.74, "standard_deviation": 1.34, "sites": 6}}, {"charge": "−1", "sites_by_where_its_carriers_lie": {"on or beside the defect": 5, "some trapped elsewhere in the film": 1}, "sites_where_it_is_the_lowest_of_the_charges_tried_somewhere_in_the_gap": 6, "sites_by_unpaired_electrons": {"0": 6}, "the_guests_spin_and_bonds_are_of": "the 5 of these sites with no carrier elsewhere", "bonds_of_the_added_S": {"Si": {"mean_number": 2.2, "mean_length_angstrom": 2.17}}, "formation_energy_in_r2scan_ev": {"mean": 5.52, "standard_deviation": 0.91, "sites": 6}}], "film": {"cells": 6, "atoms_in_a_cell": {"N": 44, "O": 22, "Si": 44}, "atoms_of_all_its_cells_by_number_of_bonds_in_r2scan": {"N": {"2": 3, "3": 257, "4": 4}, "O": {"2": 128, "3": 4}, "Si": {"4": 259, "5": 5}}, "density_in_r2scan_rvv10_g_per_cm3": 2.84, "static_dielectric_constant_in_r2scan": 6.31, "electronic_dielectric_constant_in_r2scan": 3.33, "gap_in_hse06_ev": 4.68, "gap_in_r2scan_ev": 3.73, "cells_found_to_trap_one_hole_stably_with_nothing_added_in_hse06": "6 of 6", "level_of_that_hole_above_valence_edge_in_hse06_ev": {"mean": 0.44, "standard_deviation": 0.3, "sites": 6}, "cells_found_to_trap_one_electron_stably_with_nothing_added_in_hse06": "6 of 6", "level_of_that_electron_above_valence_edge_in_hse06_ev": {"mean": 3.75, "standard_deviation": 0.5, "sites": 6}}, "notes_on_the_results": {"warnings": ["In Si₃N₄, in both HSE06 and r²SCAN, a longer search lowered a few sites of defects in place of N by 2 eV or more, as the network rebonded about them, so these formation energies are the least settled."]}, "run_times": ["a batch of r²SCAN relaxations in our DFT code, 103 runs (110 atoms): 11 to 821 s each on 16 vCPUs (AMD EPYC, Intel Xeon).", "a batch of r²SCAN single points in our DFT code, 6 runs (110 atoms): 8 to 13 s each on 16 vCPUs (AMD EPYC).", "a batch of HSE06 relaxations in our DFT code, 37 runs (2 to 110 atoms): 13 to 862 s each on 16 vCPUs (AMD EPYC).", "a batch of HSE06 single points in our DFT code, 11 runs (110 atoms): 23 to 521 s each on 16 vCPUs (AMD EPYC)."]}